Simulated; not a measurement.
{"formula": "Y3GaTe6", "space_group": "Cmc2_1", "property": "band gap", "method": {"name": "HSE06, without phonons or spin–orbit coupling, but for the values that name the coupling", "program": "dft", "known_error": "In our tests on 150 semiconductors to which it gave 1 to 4 eV, HSE06 missed the measured gap by 0.3 eV on average, and was up to about 1 eV too narrow in ionic ones."}, "notes": ["HSE06's band edges were sought on its k-mesh, at points where the ground state's bands lie at or near their edges, and where its own levels pointed to a narrower gap. So a place that symmetry doesn't fix is usually taken from those bands, and is only rough.", "The change that spin–orbit coupling makes to the gap is from HSE06 made self-consistent with it.", "HSE06's band edges weren't searched for again with the coupling, so its gap with that may really be narrower.", "In our tests on 16 gaps under 4 eV, HSE06 with the coupling was 0.2 eV narrower than measured on average, and it can be 1 eV narrower in an ionic crystal.", "Coordinates of k are in the reciprocal axes of the conventional cell."], "caution": "The crystal's structure or ground state is in some doubt; see the notes after the results.", "structure": {"cell": {"a": 12.056, "b": 14.832, "c": 7.184}, "sites": [["Y", "4a", 0, 0.0938, 0], ["Y", "8b", 0.1809, 0.4034, 0.1126], ["Ga", "4a", 0, 0.295, 0.6459], ["Te", "4a", 0, 0.2789, 0.2848], ["Te", "4a", 0, 0.4597, 0.7949], ["Te", "8b", 0.1641, 0.0395, 0.3036], ["Te", "8b", 0.1696, 0.2305, 0.8319]], "relaxed_in": "r²SCAN+rVV10", "starting_structure": "a calculated one from the Alexandria database"}, "values": {"band_gap_eV": 1.35, "gap_type": "indirect", "valence_top_at": "zone-boundary point k = (0, 1, 0)", "conduction_bottom_at": "near k = (0, 0, 0.32)", "least_direct_gap_eV": 1.49, "least_direct_gap_at": "zone-boundary point k = (0, 1, 0)", "band_gap_with_spin_orbit_eV": 1.17, "least_direct_gap_with_spin_orbit_eV": 1.34}, "ground_state": {"method": "r²SCAN+rVV10", "program": "dft", "energy_above_hull_meV_per_atom": 48, "band_gap_eV": 0.97, "band_gap_with_spin_orbit_eV": 0.82, "magnetic_order": "none"}, "notes_on_the_results": {"notes": ["The remaining notes are on the crystal's structure and ground state.", "The ground state's band edges weren't searched for again with spin–orbit coupling, so its gap with that may be too wide."]}, "run_times": {"this_property": ["HSE06 single point with band energies (20 atoms, 36 k-points, bands at 9 k-points): 76 s on 32 vCPUs (AMD EPYC).", "HSE06 single point with band energies (20 atoms, 8 k-points, bands at 1 k-point): 33 s on 16 vCPUs (AMD EPYC).", "HSE06+SOC single point with band energies (20 atoms, 8 k-points, bands at 1 k-point): 2.5 min on 32 vCPUs (AMD EPYC).", "Together these used 2.1 vCPU-hours."]}}